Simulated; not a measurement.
{"formula": "Ag2CO3", "space_group": "P2_1/m", "property": "core-level shift in X-ray photoemission", "of": {"line": "Ag 3d", "reference": "silver, in space group 225"}, "method": {"name": "r²SCAN without spin–orbit coupling, with a core electron taken out of one atom in a supercell of 72 atoms, and the valence electrons relaxed (ΔSCF). Our own script subtracts the reference crystal's result", "program": "VASP 6.6.1, with our DFT code and pydefect 0.10.1 for a charged supercell's images", "known_error": "In our tests on 16 lines of oxides with a gap, 11 shifts were 0.4 to 1.5 eV above the measured ones, by 1.1 on average, and the others, which were Ti's and those of the narrow-gap Bi₂O₂Se, were up to 0.8 below them."}, "notes": ["The hole leaves the supercell charged. The screening part includes a correction of +0.51 eV for its periodic images, with the electrons' permittivity of 3.8 to 4.5 that our DFT code gives in r²SCAN.", "Counted from the valence band's top, as the known error's measurements of such crystals are too, a shift tells as much of that top as of the atom's charge. Counted from the Fermi level, as most spectra are, the line would lie higher by up to that top's real distance from the conduction band. The top is r²SCAN's, whose error differs between kinds of state, so a small shift between two crystals with unlike tops may be the functional's.", "A positive shift is a higher binding energy than the reference's. The initial-state part is from the level's depth in the ground state, and the screening part is positive where the hole is screened less well than in the reference. Satellites, vibrations and surfaces are left out.", "The level's depth is from the crystal's own cell, and the screening part from two runs of the supercell with the same settings, with the hole and without. There the hole's atom is a species of its own, and the others may have softer PAW files.", "The reference was calculated at its measured structure.", "The remaining notes are on the crystal's structure and ground state.", "r²SCAN puts Cu's and Ag's filled d levels too high, so such a compound's gap is typically 0.8 to 1.5 eV too narrow, and can close."], "values": {"binding_energy_from_the_valence_band_top_eV": 367.73, "binding_energy_shift_eV": -0.57, "initial_state_part_eV": -1.87, "screening_part_eV": 1.3, "counted_from": "the valence band's top", "reference_counted_from": "the Fermi level"}, "structure": {"cell": {"a": 3.181, "b": 9.642, "c": 4.904, "beta": 93.62}, "sites": [["Ag", "4f", 0.236, 0.0716, 0.2007], ["C", "2e", 0.797, 0.25, 0.7148], ["O", "2e", 0.9738, 0.25, 0.9603], ["O", "4f", 0.2906, 0.6348, 0.4068]], "relaxed_in": "r²SCAN", "starting_structure": "a measured one from the Crystallography Open Database"}, "ground_state": {"method": "r²SCAN", "program": "our DFT code", "energy_above_hull_meV_per_atom": 0, "magnetic_order": "none"}, "run_times": {"this_property": ["Our DFT code, r²SCAN DFPT permittivity and Born charges with their ground state (12 atoms, 210 k-points, 480-point k-mesh for the field's response in a reduced basis): 2.5 min on 16 vCPUs (AMD EPYC).", "pydefect, image-charge correction: 2 s on 4 vCPUs (AMD EPYC).", "Its runs, timed or not, include those on its reference."]}}